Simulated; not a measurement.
{"formula": "Ba3MgTa2O9", "space_group": "P-3m1", "property": "relaxed structure and ground state", "method": {"name": "PBE+D3", "program": "dft", "in_general": "The crystal is relaxed with density functional theory in a plane-wave PAW code, using PBE+D3, with spin. That is PBE, a GGA functional, with the D3(BJ) correction for dispersion forces. DFT starts from a learned potential's guess (PET-MAD or PET-OMat) where that lies near the starting structure, and from the starting structure too where the guess goes far. A few collinear magnetic orders are tried wherever a moment survives, and the relaxation keeps the starting symmetry unless such an order lowers it. All this is at 0 K, for perfectly ordered crystals, without zero-point energy, spin–orbit coupling or a Hubbard U."}, "structure": {"cell": {"a": 5.782, "c": 7.106}, "sites": [["Ba", "1a", 0, 0, 0], ["Ba", "2d", "1/3", "2/3", 0.3363], ["Mg", "1b", 0, 0, 0.5], ["Ta", "2d", "1/3", "2/3", 0.8226], ["O", "3e", 0.5, 0, 0], ["O", "6i", 0.1712, 0.8288, 0.6745]], "relaxed_in": "PBE+D3", "starting_structure": "a measured one from the Crystallography Open Database", "before_relaxation": {"space_group": "P-3m1", "cell": {"a": 5.774, "c": 7.094}, "sites": [["Ba", "1a", 0, 0, 0], ["Ba", "2d", "1/3", "2/3", 0.335], ["Mg", "1b", 0, 0, 0.5], ["Ta", "2d", "1/3", "2/3", 0.8224], ["O", "3e", 0.5, 0, 0], ["O", "6i", 0.1708, 0.8292, 0.6748]]}}, "values": {"volume_Å3_per_atom": 13.72, "density_g_per_cm3": 7.6, "formation_energy_eV_per_atom": -3.103, "band_gap_eV": 3.4, "least_direct_gap_eV": 3.57, "magnetic_order": "none"}, "measured": ["Measured at an unlisted temperature: a = 5.774 Å and c = 7.094 Å (Lufaso, Chemistry of Materials, 2004; COD 4000400). The relaxed volume is 0.5% larger. In the measured cell, the relaxed fractional coordinates put every atom within 0.01 Å of its measured place."], "notes_on_the_results": {"notes": ["Relaxed Ba₃MgTa₂O₉: space group P-3m1, 15 atoms in the primitive cell, 13.72 Å³ per atom, 7.60 g/cm³", "Neighbours: Ba1 has 12 O (6 at 2.88 and 6 at 2.89 Å) [BaO₁₂ cuboctahedron]. Ba2 has 12 O (6 at 2.89, 3 at 2.90 and 3 at 2.91 Å) [BaO₁₂ cuboctahedron]. Mg has 6 O at 2.12 Å [MgO₆ octahedron]. Ta has 6 O (3 at 1.93 and 3 at 2.09 Å) [TaO₆ octahedron]. O1 has 2 Ta at 2.09 Å (180° apart) and 4 Ba (2 at 2.89 and 2 at 2.91 Å). O2 has 1 Ta at 1.93 Å, 1 Mg at 2.12 Å and 4 Ba (1 at 2.88, 2 at 2.89 and 1 at 2.90 Å). The shortest Ba–Ta distance is 3.46 Å and Ba–Mg 3.54 Å.", "Formation energy: −3.103 eV per atom, from bcc Ba (space group Im-3m), hcp Mg (space group P6_3/mmc), bcc Ta (space group Im-3m) and O₂ molecules.", "Magnetism: no moments survive from a start with parallel spins.", "Band gap (PBE+D3): 3.40 eV, indirect, from A to Γ. The least direct gap is 3.57 eV, at Γ."]}, "run_times": {"this_calculation": ["PBE+D3 single point, 2 runs (15 atoms): 4 s (243 k-points) and 8 s (4×4×4 k-mesh, spin-polarised) on 4 vCPUs (AMD EPYC).", "PBE+D3 relaxation (15 atoms, 4×4×4 k-mesh, 7 steps): 12 s on 4 vCPUs (AMD EPYC).", "PBE+D3 single point with band energies, 2 runs (15 atoms, 4×4×4 k-mesh): 6 s (bands at 7 k-points) and 18 s (bands at 39 k-points) on 4 vCPUs.", "s-dftd3, D3 dispersion energies at several volumes (15 atoms): 1 s on 4 vCPUs (AMD EPYC).", "Together these used 3.3 vCPU-minutes."]}}